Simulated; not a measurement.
{"material": "amorphous As₄₇Te₃₁Se₂₂", "family": "selector and phase-change alloys", "design": {"base": "As", "second": "Se", "second_percent": 22, "third": "Te", "third_percent": 31, "fourth": null, "fourth_percent": 0}, "nominal_atomic_percent": {"As": 47.0, "Se": 22.0, "Te": 31.0}, "method": "One cell of this glass, which learned potentials quenched from the melt and DFT then relaxed. One cell's values scatter about the glass's. The melts were cooled under a load, which was chosen to bring six trial glasses near their measured densities. So fast a quench leaves more disorder than a real glass has, and the composition may really crystallise or unmix. VASP then calculated the cells in r²SCAN+rVV10 at one k-point, without spin. A cell counts as relaxed if no force is over 0.15 eV/Å. A learned potential proposes how the ions follow a strain or a field, and directions in which it slides are pinned. That can leave one cell's modulus a fifth too high. The moduli are Voigt's averages, an upper bound. Neighbours are counted within 0.4 Å of the sum of their covalent radii but not across four-membered rings, and their means are over the atoms. The mean bond length averages each kind of bond's median. The formation energy is from the elements' crystals and molecules, whose runs had their own cutoff and k-meshes, with no correction. The electrons' responses are plain r²SCAN's. The spectrum is of independent electrons on a finer mesh, with the empty bands raised by HSE06's shift. Tauc's line is fitted where α is 100,000 to 400,000 per cm. The index is at 1550 nm, from that spectrum alone. The index leaves out the defects' absorption, below the Tauc gap or under 0.25 eV in r²SCAN. A nearly gapless cell's index can be a fifth from the others'.", "check_against_measurements": {"summary": "Against measurements on chalcogenide films and glasses, this method's mean error, and its root-mean-square error in a change, were: density 3% low and 4% (32 cases, and 1 with no value); Young's modulus 14% low and 20% (32 cases); index 7% high and 11% (18 cases); dielectric constant κ 4% high and 24% (8 cases, and 2 with no value); Tauc gap 22% low and 29% (27 cases). Over amorphous materials of all sorts, they were 1% high and 2% for 50 bond lengths, and 1% high and 13% for 53 coordination numbers. Between like materials the Tauc gap did no better than predicting no change. There were too few cases to judge dielectric constant κ. No formation energy or thermal conductivity was compared.", "properties": {"density": {"bar": "met", "least_change_taken_as_resolved": "10%"}, "Young's modulus": {"bar": "missed, with an error in a change of 20%, against a bar of 13% and 44% for predicting no change", "least_change_taken_as_resolved": "22%"}, "refractive index": {"bar": "missed, with an error in a change of 11%, against a bar of 3.5% and 22% for predicting no change", "least_change_taken_as_resolved": "13%"}, "mean bond length": {"bar": "missed, with an error in a change of 2.7% among films, against a bar of 2% and 22% for predicting no change", "least_change_taken_as_resolved": "4%"}, "mean coordination number": {"bar": "missed, with an error in a change of 13% (15% among films), against a bar of 10% and 69% for predicting no change", "least_change_taken_as_resolved": "17%"}}, "failed": {"Tauc gap, between like materials": "an error in a change of 29%, against a bar of 9% and 24% for predicting no change"}}, "atoms_in_the_cell": {"As": 46, "Se": 22, "Te": 31}, "density_g_per_cm3": 5.009, "youngs_modulus_gpa": 17.073, "mean_coordination": 2.465, "mean_bond_length_angstrom": 2.551, "formation_energy_ev_per_atom": 0.064, "bulk_modulus_gpa": 14.432, "shear_modulus_gpa": 6.552, "failures": [], "structure_from_the_learned_potential": {"cubic_cell_side_angstrom": 14.382, "positions_angstrom": {"As": [[6.709, 9.26, 2.268], [5.535, 0.352, 9.127], [12.79, 0.471, 13.414], [8.857, 4.579, 2.413], [11.363, 11.142, 8.977], [5.034, 5.017, 7.158], [13.803, 6.874, 2.103], [6.046, 13.023, 3.426], [11.212, 10.904, 4.732], [10.575, 12.752, 6.251], [7.438, 8.44, 12.688], [6.8, 3.589, 6.158], [1.506, 4.213, 2.527], [13.416, 6.538, 4.508], [2.884, 7.044, 11.153], [2.419, 8.585, 6.582], [6.172, 10.92, 0.454], [5.149, 9.243, 13.273], [13.551, 12.3, 9.396], [0.186, 9.795, 12.253], [13.73, 2.881, 7.369], [3.519, 3.466, 11.263], [4.068, 4.684, 13.44], [12.471, 0.146, 2.749], [8.306, 1.898, 0.48], [9.672, 14.154, 4.394], [11.473, 12.457, 1.782], [8.172, 5.678, 0.205], [8.394, 10.458, 13.799], [13.727, 4.115, 13.943], [9.232, 9.458, 5.164], [8.488, 5.36, 5.837], [4.17, 12.975, 12.23], [14.068, 13.202, 4.103], [11.776, 2.572, 14.292], [10.822, 4.995, 11.795], [10.462, 11.739, 11.235], [2.205, 0.6, 6.814], [5.148, 6.278, 11.846], [7.858, 9.241, 10.381], [6.797, 14.264, 0.217], [3.077, 12.278, 8.672], [4.152, 12.527, 4.932], [10.779, 7.917, 6.387], [4.062, 5.97, 5.073], [10.11, 9.257, 11.468]], "Se": [[14.015, 14.109, 0.954], [7.374, 2.702, 2.53], [7.636, 2.924, 8.318], [5.466, 12.353, 8.953], [13.195, 5.24, 11.878], [5.562, 4.495, 10.35], [12.601, 9.582, 6.361], [10.702, 2.615, 12.157], [10.53, 5.848, 14.005], [13.853, 12.034, 11.803], [7.489, 6.055, 3.728], [4.613, 0.972, 6.817], [9.304, 12.275, 2.906], [5.593, 0.525, 12.602], [11.085, 6.964, 4.183], [1.775, 6.6, 2.507], [8.237, 12.418, 10.783], [5.195, 0.4, 1.961], [1.929, 6.27, 6.234], [11.807, 8.92, 9.784], [13.988, 1.765, 9.536], [2.057, 5.035, 10.18]], "Te": [[2.572, 14.16, 10.477], [0.959, 9.966, 4.849], [3.713, 3.675, 3.864], [5.595, 10.367, 5.593], [10.528, 3.904, 8.07], [13.656, 3.935, 4.043], [10.46, 13.602, 14.046], [12.97, 13.858, 6.403], [5.049, 7.641, 0.972], [7.237, 14.346, 5.35], [8.003, 10.757, 7.079], [8.223, 0.315, 9.043], [3.228, 10.666, 3.325], [9.236, 8.962, 1.437], [10.24, 3.356, 5.373], [0.889, 9.011, 8.673], [7.205, 3.648, 13.207], [1.695, 0.616, 4.148], [2.069, 10.244, 14.058], [12.063, 0.099, 9.749], [8.18, 6.797, 9.377], [2.504, 13.056, 14.278], [3.103, 10.01, 9.966], [2.762, 1.784, 0.349], [12.493, 9.142, 13.853], [13.56, 9.471, 1.979], [6.302, 7.334, 7.416], [13.004, 5.314, 8.024], [2.108, 6.557, 13.601], [0.944, 2.347, 12.78], [1.963, 3.09, 7.491]]}}, "structure_relaxed_by_dft": {"cubic_cell_side_angstrom": 14.47, "positions_angstrom": {"As": [[6.638, 9.069, 2.469], [5.509, 0.347, 9.283], [12.89, 0.696, 13.619], [8.85, 4.501, 2.205], [11.219, 11.368, 9.144], [5.102, 5.029, 7.099], [13.719, 6.55, 2.095], [6.276, 12.97, 3.282], [11.417, 10.997, 4.818], [10.805, 12.974, 6.197], [7.431, 8.365, 12.798], [6.884, 3.523, 6.171], [1.367, 3.709, 2.82], [13.495, 6.425, 4.56], [2.596, 7.182, 11.207], [2.518, 8.617, 6.545], [6.266, 10.814, 0.659], [5.191, 9.151, 13.516], [13.487, 12.398, 9.554], [14.446, 9.913, 12.361], [13.962, 2.814, 7.637], [3.486, 3.656, 11.093], [4.04, 4.909, 13.271], [12.681, 0.213, 2.992], [8.178, 1.799, 0.123], [9.869, 14.289, 4.231], [11.84, 12.592, 1.808], [8.044, 5.724, 0.1], [8.481, 10.267, 14.082], [13.81, 4.271, 13.878], [9.431, 9.555, 5.387], [8.541, 5.308, 5.775], [4.03, 12.936, 12.282], [14.363, 13.226, 4.152], [11.75, 2.835, 14.113], [10.822, 5.289, 11.759], [10.412, 11.768, 11.503], [2.348, 0.541, 6.99], [4.974, 6.744, 11.605], [7.784, 9.269, 10.496], [6.667, 14.183, 0.031], [3.316, 12.224, 8.598], [4.444, 12.423, 4.867], [11.051, 8.053, 6.59], [4.073, 5.951, 5.012], [10.087, 9.246, 11.52]], "Se": [[14.197, 0.68, 1.193], [7.493, 2.495, 2.28], [7.628, 3.003, 8.438], [5.621, 12.407, 9.272], [13.206, 5.598, 11.986], [5.469, 4.889, 10.266], [12.79, 9.771, 6.535], [10.755, 2.892, 11.924], [10.431, 5.982, 14.017], [13.731, 12.144, 11.975], [7.434, 5.825, 3.648], [4.762, 0.771, 6.899], [9.643, 12.277, 2.846], [5.325, 0.492, 12.649], [11.179, 7.003, 4.378], [1.638, 6.063, 2.311], [8.29, 12.764, 11.241], [5.161, 0.138, 1.88], [1.981, 6.286, 6.229], [11.736, 9.102, 9.756], [14.09, 1.804, 9.886], [1.909, 5.174, 10.118]], "Te": [[2.462, 13.982, 10.429], [1.127, 10.022, 4.793], [3.755, 3.546, 3.998], [5.827, 10.379, 5.822], [10.652, 3.944, 8.053], [13.588, 3.778, 4.341], [10.696, 13.921, 14.364], [13.273, 13.829, 6.461], [5.001, 7.492, 1.078], [7.431, 14.358, 5.175], [8.181, 10.907, 7.253], [8.161, 0.477, 9.204], [3.399, 10.593, 3.275], [9.147, 8.724, 1.663], [10.305, 3.28, 5.382], [0.979, 9.149, 8.595], [7.084, 3.745, 13.1], [1.902, 0.525, 4.324], [1.925, 10.426, 14.147], [12.128, 0.172, 9.913], [8.293, 6.943, 9.364], [2.223, 13.123, 14.206], [3.23, 9.986, 9.937], [2.987, 2.832, 0.33], [12.419, 9.347, 14.049], [13.695, 9.169, 1.976], [6.483, 7.281, 7.29], [13.143, 5.273, 8.044], [1.993, 6.644, 13.709], [1.128, 2.471, 12.824], [2.108, 3.072, 7.588]]}}, "run_times": ["melt and quench on a learned NEP in LAMMPS, and an anneal on PET-MAD-S 1.6, 6 runs (99 to 101 atoms): 1,019 to 1,136 s each on 4 vCPUs (AMD EPYC).", "r²SCAN+rVV10 relaxation in VASP, 6 runs (99 to 101 atoms): 619 to 2,811 s each on 16 vCPUs (AMD EPYC, Intel Xeon).", "r²SCAN response to a field in VASP, 2 runs (99 to 101 atoms): 2,340 to 8,914 s each on 16 vCPUs (AMD EPYC).", "r²SCAN+rVV10 force constants in VASP, 2 runs (99 to 101 atoms): 684 to 787 s each on 16 vCPUs (AMD EPYC).", "r²SCAN+rVV10 elastic constants in VASP, 6 runs (99 to 101 atoms): 851 to 1,628 s each on 16 vCPUs (AMD EPYC).", "HSE06 levels in VASP, 4 runs (99 to 101 atoms): 153 to 280 s each on 16 vCPUs (AMD EPYC, Intel Xeon).", "r²SCAN optical spectrum in VASP, 4 runs (99 to 101 atoms): 415 to 1,018 s each on 16 vCPUs (AMD EPYC).", "r²SCAN response to a field in VASP, with no result, 2 runs: 186 to 7,729 s each on 16 vCPUs (AMD EPYC)."]}